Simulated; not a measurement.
{"formula": "Ca2AlO3Cl", "space_group": "P4/nmm", "property": "relaxed structure and formation energy", "method": {"name": "r²SCAN+rVV10", "program": "dft", "known_error": "On layered crystals in our tests, it missed measured formation enthalpies by 0.08 eV per atom and volumes by 1.9% on average. Its competing phases and elements may have used any of our builds. Put on one zero, their energies agreed within 0.13 meV per atom in nine of ten, but about one magnetic run in fifty ended in another state."}, "notes": ["A learned potential took the relaxation's first steps, and DFT finished it. No distortion of lower symmetry was looked for, except any that an order of spins or orbitals brings, so the crystal may be unstable against one.", "The hull is built from a list of measured and predicted phases of these elements, in the same method. Most of those were relaxed by a learned potential and then loosely by DFT, which in a few left the potential's cell as it was.", "A label such as Ca1 counts that element's sites, in the structure's order.", "The formation energy is relative to fcc Ca, fcc Al, O₂ molecules and Cl₂ molecules.", "Our list of phases has no other structure of this formula, so none was compared.", "The gap in r²SCAN+rVV10 is typically 20 to 30% too narrow, by our tests."], "structure": {"origin_choice": 2, "cell": {"a": 3.665, "c": 14.015}, "sites": [["Ca", "2c", 0.25, 0.25, 0.089], ["Ca", "2c", 0.25, 0.25, 0.3303], ["Al", "2c", 0.25, 0.25, 0.8001], ["O", "2c", 0.25, 0.25, 0.9281], ["O", "4f", 0.75, 0.25, 0.2233], ["Cl", "2c", 0.25, 0.25, 0.5846]], "relaxed_in": "r²SCAN+rVV10", "before_relaxation": {"source": "a calculated one, made by putting other elements into a structure from the Materials Project or the Crystallography Open Database and relaxing it with the learned potential PET-OMat", "space_group": "P4/nmm", "origin_choice": 2, "cell": {"a": 3.711, "c": 14.671}, "sites": [["Ca", "2c", 0.25, 0.25, 0.0855], ["Ca", "2c", 0.25, 0.25, 0.3189], ["Al", "2c", 0.25, 0.25, 0.8071], ["O", "2c", 0.25, 0.25, 0.9307], ["O", "4f", 0.75, 0.25, 0.2158], ["Cl", "2c", 0.25, 0.25, 0.5968]]}}, "values": {"formation_energy_eV_per_atom": -3.254, "energy_above_hull_meV_per_atom": 0, "cohesive_energy_eV_per_atom": 5.83, "band_gap_eV": 4.44, "gap_is_direct": false, "least_direct_gap_eV": 5.35, "density_g_per_cm3": 3.36, "volume_Å3_per_atom": 13.45, "magnetic_order": "none", "dimensions_of_bonding": 2, "is_polar": false, "nearest_neighbours_Å": {"Al–O": 1.79, "Ca–O": 2.25, "Ca–Cl": 2.85}, "neighbours": {"Ca1": "9 O (1 at 2.25, 4 at 2.60 and 4 at 2.63 Å)", "Ca2": "4 O at 2.37 Å, 5 Cl (4 at 2.85 and 1 at 3.56 Å), 4 Al at 3.17 Å and 1 Ca at 3.38 Å", "Al": "5 O (1 at 1.79 and 4 at 1.86 Å), 1 Cl at 3.02 Å and 4 Ca at 3.02 Å [AlO₅ square pyramid]", "O1": "1 Al at 1.79 Å and 5 Ca (1 at 2.25 and 4 at 2.60 Å)", "O2": "2 Al at 1.86 Å (160° apart) and 4 Ca (2 at 2.37 and 2 at 2.63 Å)", "Cl": "5 Ca (4 at 2.85 and 1 at 3.56 Å) and 1 Al at 3.02 Å"}, "shortest_distances_of_other_pairs_Å": {"Al–Al": 3.67}, "lowest_mixture_of_other_formulas": [{"formula": "Ca6Al7O16Cl", "space_group": "I-42d", "share_of_atoms": 0.612, "formation_energy_eV_per_atom": -3.352, "structure_is_from": "the Materials Project"}, {"formula": "Ca4OCl6", "space_group": "P6_3mc", "share_of_atoms": 0.225, "formation_energy_eV_per_atom": -2.926, "structure_is_from": "the Materials Project"}, {"formula": "CaO", "space_group": "Fm-3m", "share_of_atoms": 0.163, "formation_energy_eV_per_atom": -3.28, "structure_is_from": "the Materials Project"}], "energy_above_that_mixture_meV_per_atom": -10}, "notes_on_the_results": {"notes": ["Through its 9 O, Ca1 shares faces with 5 Ca and 4 Al, edges with 4 Ca, and corners with 8 Ca and 1 Al. Through its 4 O and 5 Cl, Ca2 shares faces with 5 Ca and 4 Al, edges with 4 Ca, and corners with 8 Ca and 1 Al. Through its 5 O and 1 Cl, Al shares faces with 8 Ca, and corners with 2 Ca and 4 Al (Al–O–Al 160°).", "The strongest bonds, judged by their lengths, form layers, and the shortest contact between those is Cl–Cl at 3.51 Å.", "No moments survive from a start with parallel spins.", "The band gap is indirect, from M to Γ. The least direct gap lies at Γ."]}, "run_times": {"relaxation_and_ground_state": ["The learned potential PET-MAD, first guess at the structure, which DFT may not use (14 atoms): 29 s on 4 vCPUs (AMD EPYC).", "r²SCAN+rVV10 single point (14 atoms, 50 k-points, spin-polarised): 13 s on 4 vCPUs (AMD EPYC 9R45).", "r²SCAN+rVV10 relaxation (14 atoms, 50 k-points, 9 steps): 17 s on 4 vCPUs (Intel Xeon Platinum 8488C).", "r²SCAN+rVV10 relaxation (14 atoms, 196 k-points, 2 steps): 8 s on 16 vCPUs (AMD EPYC).", "r²SCAN+rVV10 single point with band energies (14 atoms, 50 k-points, bands at 41 k-points): 11 s on 16 vCPUs (AMD EPYC).", "r²SCAN+rVV10 single point with band energies (14 atoms, 50 k-points, bands at 6 k-points): 11 s on 4 vCPUs (Intel Xeon Platinum 8259CL).", "Together these used 9.7 vCPU-minutes."]}}